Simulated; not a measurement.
{"formula": "RbK2BiSe3", "space_group": "P2_13", "property": "relaxed structure and formation energy", "method": {"name": "r²SCAN+rVV10", "program": "dft"}, "notes": ["A learned potential took the relaxation's first steps, and DFT finished it. No distortion of lower symmetry was looked for, except any that an order of spins or orbitals brings, so the crystal may be unstable against one.", "The values with spin–orbit coupling rest on a further run, with no atom moved. All the others leave it out. In our tests on four compounds of Pb, formation energies lay 0.12 eV per atom below measured enthalpies on average without the coupling, and 0.03 below with it.", "The hull is built from a list of measured and predicted phases of these elements, in the same method. Most of those were relaxed by a learned potential and then loosely by DFT, which in a few left the potential's cell as it was.", "Without spin–orbit coupling, which lowers free atoms of Tl, Pb, Bi and Po, the cohesive energy is too high.", "A label such as K1 counts that element's sites, in the structure's order.", "Our list of phases has no other structure of this formula, so none was compared.", "Without spin–orbit coupling, the gap in r²SCAN+rVV10 of a compound of Pb, Bi or Po can be far wider than the real one, as it is in PbTe and Bi₂Te₃.", "With spin–orbit coupling a gap in r²SCAN+rVV10 is usually too narrow, so it needn't be nearer the real one than the gap without."], "caution": "Some of these results are doubtful; see the notes after them.", "structure": {"cell": {"a": 9.823}, "sites": [["Rb", "4a", 0.0712, 0.0712, 0.0712], ["K", "4a", 0.3144, 0.3144, 0.3144], ["K", "4a", 0.8207, 0.8207, 0.8207], ["Bi", "4a", 0.5348, 0.5348, 0.5348], ["Se", "12b", 0.0021, 0.2253, 0.3935]], "relaxed_in": "r²SCAN+rVV10", "before_relaxation": {"source": "a calculated one from the Materials Project", "space_group": "P2_13", "cell": {"a": 10.092}, "sites": [["Rb", "4a", 0.0718, 0.0718, 0.0718], ["K", "4a", 0.3135, 0.3135, 0.3135], ["K", "4a", 0.8193, 0.8193, 0.8193], ["Bi", "4a", 0.5319, 0.5319, 0.5319], ["Se", "12b", 0.0028, 0.2232, 0.3942]]}}, "values": {"formation_energy_eV_per_atom": -1.137, "energy_above_hull_meV_per_atom": 0, "cohesive_energy_eV_per_atom": 3.04, "band_gap_eV": 2.5, "gap_is_direct": true, "least_direct_gap_eV": 2.5, "density_g_per_cm3": 4.27, "volume_Å3_per_atom": 33.86, "magnetic_order": "none", "formation_energy_with_spin_orbit_eV_per_atom": -1.112, "band_gap_with_spin_orbit_eV": 2.13, "least_direct_gap_with_spin_orbit_eV": 2.16, "dimensions_of_bonding": 3, "is_polar": false, "nearest_neighbours_Å": {"Bi–Se": 2.67, "K–Se": 3.28, "Rb–Se": 3.49}, "neighbours": {"Rb": "6 Se (3 at 3.49 and 3 at 3.57 Å) [RbSe₆ octahedron, angles 83 to 107°]", "K1": "6 Se (3 at 3.28 and 3 at 3.43 Å) [KSe₆ octahedron, angles 73 to 106°]", "K2": "6 Se (3 at 3.28 and 3 at 3.43 Å)", "Bi": "3 Se at 2.67 Å [BiSe₃ trigonal pyramid]", "Se": "1 Bi at 2.67 Å, 4 K (2 at 3.28 and 2 at 3.43 Å) and 2 Rb at 3.49 and 3.57 Å"}, "shortest_distances_of_other_pairs_Å": {"K–Bi": 3.75, "K–K": 3.82}, "lowest_mixture_of_other_formulas": [{"formula": "K3BiSe3", "space_group": "P2_13", "share_of_atoms": 0.667, "formation_energy_eV_per_atom": -1.127, "structure_is_from": "the Materials Project"}, {"formula": "Rb3BiSe3", "space_group": "P2_13", "share_of_atoms": 0.333, "formation_energy_eV_per_atom": -1.121, "structure_is_from": "the Materials Project"}], "energy_above_that_mixture_meV_per_atom": -12}, "notes_on_the_results": {"notes": ["The formation energy is relative to bcc Rb, bcc K, rhombohedral Bi and trigonal Se.", "The relaxed crystal is itself among the listed phases, one from the Materials Project, and the Materials Project or the COD lists a sample in its space group.", "No moments survive from a start with parallel spins.", "The band gap is direct, at a point near k = (0.34, 0.06, 0.04). Here k is in the reciprocal axes of the conventional cell.", "Its band edges weren't searched for again with spin–orbit coupling, so its gap with that may be too wide."], "on_the_method": {"known_error": "On compounds with a large volume per atom in our tests, it missed measured formation enthalpies by 0.06 eV per atom and volumes by 1.7% on average. Its competing phases and elements may have used any of our builds. Put on one zero, their energies agreed within 0.13 meV per atom in nine of ten, but about one magnetic run in fifty ended in another state."}}, "run_times": {"relaxation_and_ground_state": ["r²SCAN+rVV10 single point, 2 runs (28 atoms): 17 s (54 k-points) and 19 s (3×3×3 k-mesh, spin-polarised) on 16 vCPUs (AMD EPYC).", "r²SCAN+rVV10 single point (28 atoms, 2×2×2 k-mesh): 19 s on 4 vCPUs (AMD EPYC).", "r²SCAN+rVV10 relaxation (28 atoms, 3×3×3 k-mesh, 7 steps): 29 s on 16 vCPUs (AMD EPYC).", "r²SCAN+rVV10 single point with band energies, 3 runs (28 atoms, 3×3×3 k-mesh): from 25 s (bands at 13 k-points) to 33 s (bands at 19 k-points) on 16 vCPUs (AMD EPYC), summing to 85 s.", "r²SCAN+rVV10+SOC single point with band energies, 2 runs (28 atoms, 2×2×2 k-mesh, bands at 10 k-points): 51 to 53 s each on 16 vCPUs (AMD EPYC).", "Together these used 69 vCPU-minutes."]}}